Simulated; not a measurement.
{"fragment": "Zn(C2H5)(dmap)", "formula": "ZnC7H17NO", "abbreviations": {"dmap": "1-dimethylamino-2-propoxide, C5H12NO"}, "face": "Ni(111)", "about": "Part of a network of reactions for the thermal atomic layer deposition of Ni on itself. The slab was cut from the crystal at rev-vdW-DF2's lattice (a = 3.497 Å), and is 6.1 Å thick, with its lowest 50% of atoms held. It's a magnet in rev-vdW-DF2, with up to 0.7 μB on an atom, and the learned potentials that proposed its structures take no spin. In rev-vdW-DF2's tests of this slab with Cl, CO and an adatom, a finer k-mesh than the energies' moved an energy of adsorption by up to 0.01 eV (0.8%), a wider cell (where the site was the same) by 0.007 eV (0.4%), and more held layers by 0.01 eV (0.6%), where the percentages are of those energies' mean size. r²SCAN+rVV10 makes the clean slab a stronger magnet than rev-vdW-DF2 does (0.81 μB an atom against 0.65), and can stand apart on it: counted from CH₄ and H₂, it puts a C atom 0.48 eV higher, against at most 0.13 on the pure metals without spin.", "method": "Plane-wave PAW DFT. rev-vdW-DF2 made the structures and vibrations, from starts that learned potentials proposed, and r²SCAN+rVV10, optB88-vdW and RPBE are single points on those structures. optB88-vdW is close kin to rev-vdW-DF2, so their agreement shows little, and RPBE has no dispersion, so it binds large fragments too weakly. A star marks what is adsorbed. Each fragment is alone in its cell on a clean face, where a film that grows is crowded and rough. Energies are electronic, with no zero-point energy unless they say so. The slab is Ni100, with its lowest 50 atoms held, in a cell of 1.32 nm² by 25 Å, with a dipole correction. Its k-mesh is 2×2 shifted for structures and 2×2 shifted for energies, which are extrapolated from a Gaussian smearing of 0.2 eV. Each energy had a search for lower electronic states. rev-vdW-DF2's also tested for a magnet, and the other methods have spin only where it found one. Free molecules and solids were relaxed in rev-vdW-DF2 too, in cells and meshes of their own, and each method has one cutoff for them and the slab. Atoms count as bonded within 1.22 times the sum of their covalent radii plus 0.1 Å, and hollows of different stacking aren't told apart. Wavenumbers are with the slab held still, so by the reduced mass the stretch of a bond to one of its atoms is too low, by up to about half where that atom is much the lighter.", "search": "The learned potential PET-MAD relaxed 112 starts, which were made by docking it at random sites. It then tried 96 changes to the lowest. Another learned potential relaxed 144 more starts. DFT relaxed 4 of the proposed structures.", "known_errors": ["Against 9 binding energies of H, O and small molecules on Ru, Rh and Ir, derived from measurements, the mean absolute error was 0.33 eV (29% of the mean size) in rev-vdW-DF2, 0.49 (43%) in r²SCAN+rVV10, 0.33 (29%) in optB88-vdW and 0.29 (25%) in RPBE. In rev-vdW-DF2, all of them were too strong. RPBE's error is mostly that of NH₃ and two alkanes, which it binds too weakly or not at all. In rev-vdW-DF2, 7 differences between them of over 0.2 eV (0.61 on average) were 25% off, and 100% had the right sign. So rev-vdW-DF2 missed our pass mark (0.2 eV and 25%, with differences under 50% off and 85% right in sign). Trends between faces are barely tested. No measured case had a halogen, a precursor or a large ligand, or was on Mo or a compound.", "In all 26 whole reactions that were checked against tabulated enthalpies (of metal halides, carbonyls and RuO₄), all four methods put the way from the gaseous precursor to the film too far uphill, by a mean 1.6 to 1.9 eV a molecule (47% to 57% of the mean size). Their spread doesn't show this error, and how it's shared among the steps is unknown.", "A random 75 early fragments were searched again, about three times as hard and from another seed. In rev-vdW-DF2 that found a state over 0.1 eV lower (3% of a mean formation energy) in 6 of them, by at most 0.8 eV. The larger ones among them had had about 50 to 65 starts on PET-MAD, where later ones have 112."], "first_starts_that_became_something_else_on_PET-MAD": {"Zn(dmap)* + C2H5*": 48, "Zn(dmap)* + CH3C* + 2 H*": 1}, "adsorption_energy_eV": {"reaction": "Zn(C2H5)(dmap)(g) → Zn(C2H5)(dmap)*", "rev-vdW-DF2": -2.31, "r²SCAN+rVV10": -2.83, "optB88-vdW": -2.45, "RPBE": -0.32, "range": "2.51 eV, 127% of their mean size (0.52 eV without RPBE)", "signs": "agree"}, "formation_energy_eV": {"reaction": "Zn(solid) + 7 CH4(g) + H2O(g) + NH3(g) → Zn(C2H5)(dmap)* + 8 H2(g)", "rev-vdW-DF2": 4.09, "r²SCAN+rVV10": 4.39, "optB88-vdW": 3.82, "RPBE": 7.37, "range": "3.55 eV, 72% of their mean size (0.57 eV without RPBE)", "signs": "agree"}, "desorption": {"about": "Whole, by detailed balance with an ideal gas, assuming that every collision sticks with no barrier, on 15 sites a nm². It may react sooner. The adsorbate's atoms vibrate harmonically on a rigid slab, with imaginary modes and those under 50 cm⁻¹ raised to that, which understates the entropy of what is loosely bound.", "°C": [200, 300, 400], "rev-vdW-DF2_zero_point_change_on_adsorbing_eV": 0.02, "free_energy_of_adsorption_at_10_Pa_eV": {"rev-vdW-DF2": [-0.82, -0.52, -0.22], "r²SCAN+rVV10": [-1.34, -1.04, -0.74], "optB88-vdW": [-0.96, -0.66, -0.36]}, "log10_rate_constant_per_s": {"rev-vdW-DF2": [-5.0, -0.8, 2.0], "r²SCAN+rVV10": [-10.5, -5.4, -1.9], "optB88-vdW": [-6.4, -2.1, 1.0], "range": [5.5, 4.6, 3.9]}, "unbound_at_this_structure_or_too_weakly_bound_for_a_rate_in": ["RPBE"]}, "in_rev-vdW-DF2": {"bonded": "Zn to 3 Ni; O to 3 Ni", "bonds_to_the_slab_Å": {"Zn1–Ni(s)": [2.45, 2.53, 2.6], "O15–Ni(s)": [1.96, 1.97, 1.97]}, "own_bonds_Å": {"Zn1–C2": 2.02, "C2–C5": 1.53, "C9–C13": 1.52, "C13–O15": 1.45, "C13–C16": 1.53, "Zn1–N19": 2.25, "C16–N19": 1.48, "N19–C20": 1.48, "N19–C24": 1.48}, "bader_charge_e": -0.17, "bader_charges_e": {"Zn1": 0.6, "C2": -0.26, "C5": 0.03, "C9": 0.01, "C13": 0.46, "O15": -1.04, "C16": 0.29, "N19": -0.96, "C20": 0.31, "C24": 0.29}, "work_function_eV": {"clean": 5.34, "with_it": 3.97}, "d_band_centre_of_the_bonded_atoms_when_clean_eV": -1.46, "moment_of_the_cell_μB": {"clean": 64.57, "with_it": 63.93}, "largest_move_of_a_slab_atom_Å": 0.15, "wavenumbers_cm-1": "47 57 57 69 77 85 105 118 153 164 173 198 202 217 223 237 247 274 305 331 351 417 445 450 457 536 543 612 824 829 875 895 903 920 978 993 1008 1033 1074 1082 1099 1102 1144 1168 1194 1226 1262 1282 1299 1350 1355 1359 1391 1397 1404 1423 1426 1427 1430 1436 1438 1439 1452 1454 2868 2889 2892 2900 2901 2912 2919 2928 2939 2950 2963 2972 2997 3007 3008 3014 3051", "poses_and_their_eV_above_it_on_the_structures_mesh": [["Zn to 3 Ni; O to 3 Ni", 0.0], ["Zn to 3 Ni; O to 3 Ni", 0.07], ["Zn to 3 Ni; O to 2 Ni", 0.3], ["Zn to 3 Ni; O to 1 Ni", 0.32]], "structure_Å": "Zn1 0.00 0.00 2.10; C2 0.39 1.64 3.23; H3 -0.31 1.63 4.08; H4 0.14 2.52 2.61; C5 1.85 1.69 3.67; H6 2.53 1.72 2.81; H7 2.05 2.59 4.28; H8 2.14 0.82 4.28; C9 -3.99 -2.58 3.23; H10 -3.98 -3.62 2.86; H11 -4.06 -2.60 4.33; H12 -4.88 -2.08 2.82; C13 -2.73 -1.85 2.79; H14 -2.74 -0.82 3.19; O15 -2.73 -1.71 1.35; C16 -1.46 -2.58 3.23; H17 -1.17 -3.26 2.40; H18 -1.67 -3.22 4.11; N19 -0.32 -1.69 3.54; C20 -0.51 -1.09 4.87; H21 -0.59 -1.88 5.64; H22 0.33 -0.44 5.11; H23 -1.43 -0.49 4.89; C24 0.93 -2.49 3.55; H25 1.78 -1.83 3.79; H26 0.88 -3.30 4.30; H27 1.10 -2.93 2.55; Ni(s) -1.41 -0.93 0.13; Ni(s) 1.03 -0.96 0.00; Ni(s) -0.23 1.22 -0.02; Ni(s) -2.71 -3.16 0.03; Ni(s) -4.00 -0.93 0.06"}, "run_times": ["a search for a fragment's poses with the learned potential PET-MAD (127 atoms): 1,354 s on 16 vCPUs (AMD EPYC).", "relaxations with a learned potential, and not DFT (127 atoms): 37 s on one shared H100.", "rev-vdW-DF2 relaxation of a slab, 5 runs (100 to 127 atoms): 475 to 1,133 s each on 16 vCPUs (AMD EPYC, Intel Xeon).", "rev-vdW-DF2 single point on a slab, with a search for lower electronic states, 3 runs (100 to 127 atoms): 339 to 577 s each on 16 vCPUs (AMD EPYC, Intel Xeon).", "r²SCAN+rVV10 single point on a slab, with a search for lower electronic states, 2 runs (100 to 127 atoms): 732 to 978 s each on 16 vCPUs (Intel Xeon).", "optB88-vdW single point on a slab, with a search for lower electronic states, 2 runs (100 to 127 atoms): 526 to 569 s each on 16 vCPUs (AMD EPYC, Intel Xeon).", "RPBE single point on a slab, with a search for lower electronic states, 2 runs (100 to 127 atoms): 389 to 843 s each on 16 vCPUs (Intel Xeon).", "rev-vdW-DF2 force constants of an adsorbate by finite differences in the DFT code, 5 runs (127 atoms): 1,435 to 2,070 s each on 16 vCPUs (AMD EPYC, Intel Xeon)."]}